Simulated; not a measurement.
{"formula": "Nb2WMn", "space_group": "Fm-3m", "property": "orbital make-up of the electronic states", "method": {"name": "r²SCAN, with Löwdin's projections of the states", "program": "our DFT code", "known_error": "In our tests on 61 crystals, our DFT code and VASP agreed within 0.05 eV on a centre and 1 point on a share nine times in ten, but another choice of orbitals often changes a share by 10 to 60% of itself, and typically moves a centre by 0.1 eV, or by 0.3 for an early metal's d and 0.7 for a metal's p."}, "notes": ["Our DFT code projects the states on free atoms' orbitals, made orthogonal by Löwdin's method, and our own script averages over energy, so counts and shares are approximate.", "A shell's centre is the mean energy of the middle 80% of its filled states, over all its element's atoms, and its marks are the means around their 10% and 90% points. Its count includes its share of the bonds, so a formally empty shell has one too.", "Energies are from the Fermi level, and states are counted down to −12 eV, or −17 for Nb 4d and W 5d. A shell may have gaps between its marks, so its centre is a mean and needn't be a level. Weight in a distant band can pull a mark far out, and the centre too.", "Densities of states are of both spins, and are converged to about 5%, except beside narrow peaks and in dips. Those at the Fermi level are averaged over about 0.1 eV, so beside a steep edge they take in its tail.", "The rest of the states lies in shells that aren't named, such as most elements' outer s, or in no orbital, as between the atoms. Most metals' empty p shells aren't projected on, so their neighbours' counts and shares take in part of that weight.", "These states are calculated without spin–orbit coupling, which would split W 5d.", "The remaining notes are on the crystal's structure and ground state.", "r²SCAN can give a metal moments that are too large, or that the real one lacks, and can choose the wrong order."], "values": {"filled_shells": {"Nb 4d": {"electrons_per_atom": 4.3, "centre_eV": -2.34, "lower_mark_eV": -4.2, "upper_mark_eV": -0.6}, "W 5d": {"electrons_per_atom": 5.1, "centre_eV": -2.23, "lower_mark_eV": -4.0, "upper_mark_eV": -0.8}, "Mn 3d": {"electrons_per_atom": 5.7, "centre_eV": -2.23, "lower_mark_eV": -3.7, "upper_mark_eV": -0.5}}, "states_at_the_fermi_level_per_eV_per_atom": 0.61, "mean_states_per_eV_per_atom_in_ranges_from_the_fermi_level": {"−1.5 to 0 eV": 1.06, "−0.3 to 0 eV": 0.67, "0 to 0.3 eV": 0.7, "0 to 1.5 eV": 0.76}, "shares_at_the_fermi_level_percent": {"Nb 4d": 42, "Mn 3d": 28, "W 5d": 15, "the rest": 15}, "states_at_the_fermi_level_per_eV_per_atom_of_its_element": {"Nb 4d": 0.51, "W 5d": 0.36, "Mn 3d": 0.7}}, "structure": {"cell": {"a": 6.365}, "sites": [["Nb", "8c", 0.25, 0.25, 0.25], ["W", "4a", 0, 0, 0], ["Mn", "4b", 0.5, 0.5, 0.5]], "relaxed_in": "r²SCAN", "starting_structure": "a calculated one from the Alexandria database"}, "ground_state": {"method": "r²SCAN", "program": "our DFT code", "energy_above_hull_meV_per_atom": 97, "magnetic_order": "antiferromagnetic"}, "repeats": [{"of": "the analysis of the shells", "report": ["Our own script projected VASP's r²SCAN states of our DFT code's structure on free atoms' orbitals, made orthogonal by Löwdin's method, so counts and shares are approximate.", "Filled states per atom, of the shells that this analysis covers, with their centre, and in brackets their mean energies around the 10% and the 90% mark: Nb 4d, 4.3 electrons at −2.34 eV (−4.24 to −0.59); W 5d, 5.0 electrons at −2.23 eV (−4.01 to −0.80); Mn 3d, 5.7 electrons at −2.23 eV (−3.75 to −0.52).", "Energies are from the Fermi level, and states are counted down to −12 eV, or −17 for Nb 4d and W 5d. A shell may have gaps between its marks, and a little weight in a distant band can pull either one far out."]}, {"of": "the analysis of the Fermi level", "report": ["Our own script projected VASP's r²SCAN states of our DFT code's structure on free atoms' orbitals, made orthogonal by Löwdin's method, so counts and shares are approximate.", "States at the Fermi level, per eV and per atom of each element: Nb 4d 0.548, W 5d 0.384 and Mn 3d 0.745. So the states there are 42% Nb 4d, 15% W 5d, 28% Mn 3d and 15% in other orbitals.", "All the states, of both spins, per eV and atom: 0.658 at the Fermi level. Below it they average 0.671 over 0.3 eV and 1.063 over 1.5 eV, and above it 0.693 and 0.762.", "Within 1.5 eV of the Fermi level, and averaged over about 0.1 eV, that density is highest (1.23) at the lower end of that range. It is lowest (0.45) at +0.90 eV."]}], "notes_on_the_results": {"notes": ["Within 1.5 eV of the Fermi level the density of states, per eV and atom and averaged over about 0.1 eV, is highest (1.23) at −0.80 eV. Within 1.5 eV of the Fermi level it is lowest (0.45) at +0.90 eV."]}, "run_times": {"this_property": ["Our DFT code, r²SCAN single point with density of states (8 atoms, 384 k-points, 2,475-point k-mesh for the density of states, spin-polarised): 21 s on 16 vCPUs (Intel Xeon)."]}}